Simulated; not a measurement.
{"formula": "V2IrSi2", "space_group": "P4/mbm", "property": "relaxed structure and formation energy", "method": {"name": "r²SCAN", "program": "dft", "known_error": "On magnetic metals in our tests, it missed measured formation enthalpies by 0.08 eV per atom and volumes by 2% on average. Its competing phases and elements may have used any of our builds. Put on one zero, their energies agreed within 0.13 meV per atom in nine of ten, but about one magnetic run in fifty ended in another state."}, "notes": ["A learned potential took the relaxation's first steps, and DFT finished it. No distortion of lower symmetry was looked for, except any that an order of spins or orbitals brings, so the crystal may be unstable against one.", "The values with spin–orbit coupling rest on a further run, with no atom moved and the spins started along c. All the others leave it out.", "The hull is built from a list of measured and predicted phases of these elements, in the same method. Most of those were relaxed by a learned potential and then loosely by DFT, which in a few left the potential's cell as it was.", "In our tests the cohesive energies of 22 transition metals missed by 0.4 eV per atom on average, and a compound carries its elements' errors in proportion.", "The states at the Fermi level are averaged over about 0.1 eV.", "The formation energy is relative to bcc V, fcc Ir and diamond Si.", "Our list of phases has no other structure of this formula, so none was compared.", "r²SCAN can give a metal moments that are too large, or that the real one lacks, and can choose the wrong order."], "structure": {"cell": {"a": 6.027, "c": 3.798}, "sites": [["V", "4g", 0.1629, 0.6629, 0], ["Ir", "2b", 0, 0, 0.5], ["Si", "4h", 0.3624, 0.8624, 0.5]], "relaxed_in": "r²SCAN", "before_relaxation": {"source": "a calculated one from the Alexandria database", "space_group": "P4/mbm", "cell": {"a": 6.145, "c": 3.584}, "sites": [["V", "4g", 0.1656, 0.6656, 0], ["Ir", "2b", 0, 0, 0.5], ["Si", "4h", 0.3659, 0.8659, 0.5]]}}, "values": {"formation_energy_eV_per_atom": -0.626, "energy_above_hull_meV_per_atom": 76, "cohesive_energy_eV_per_atom": 5.79, "band_gap_eV": 0.0, "states_at_fermi_level_per_eV_per_atom": 0.38, "unenhanced_sommerfeld_coefficient_mJ_per_K2_per_mol_of_atoms": 0.89, "density_g_per_cm3": 8.43, "volume_Å3_per_atom": 13.8, "magnetic_order": "antiferromagnetic", "kind_of_order_is_decided_in_this_method": true, "net_moment_μB_per_formula_unit": 0.0, "formation_energy_with_spin_orbit_eV_per_atom": -0.621, "band_gap_with_spin_orbit_eV": 0.0, "states_at_fermi_level_with_spin_orbit_per_eV_per_atom": 0.39, "dimensions_of_bonding": 3, "is_polar": false, "nearest_neighbours_Å": {"Ir–Si": 2.34, "V–Si": 2.55}, "neighbours": {"V": "6 Si (2 at 2.55 and 4 at 2.63 Å), 5 V (1 at 2.78 and 4 at 3.19 Å) and 4 Ir at 2.95 Å", "Ir": "4 Si at 2.34 Å and 8 V at 2.95 Å [cuboctahedron]", "Si": "2 Ir at 2.34 Å, 1 Si at 2.35 Å and 6 V (2 at 2.55 and 4 at 2.63 Å)"}, "shortest_distances_of_other_pairs_Å": {"Ir–Ir": 3.8}, "lowest_mixture_of_other_formulas": [{"formula": "V5Si3", "space_group": "I4/mcm", "share_of_atoms": 0.421, "formation_energy_eV_per_atom": -0.622, "structure_is_from": "the Materials Project"}, {"formula": "VIrSi", "space_group": "Pnma", "share_of_atoms": 0.41, "formation_energy_eV_per_atom": -0.799, "structure_is_by_analogy": true}, {"formula": "Ir3Si5", "space_group": "P2_1/c", "share_of_atoms": 0.168, "formation_energy_eV_per_atom": -0.666, "structure_is_from": "the Materials Project"}], "energy_above_that_mixture_meV_per_atom": 76}, "run_times": {"relaxation_and_ground_state": ["The learned potential PET-OMat, first guess at the structure, which DFT may not use (10 atoms): 10 s on 4 vCPUs (Intel Xeon).", "r²SCAN single point, 10 runs: from 11 s (10 atoms, 216 k-points, light settings) to 31 s (20 atoms, 108 k-points, spin-polarised, light settings) on 4 vCPUs, summing to 3.5 min.", "r²SCAN single point, 7 runs (spin-polarised): from 7 s (20 atoms, 108 k-points, light settings) to 27 s (20 atoms, 288 k-points) on 16 vCPUs, summing to 89 s.", "r²SCAN relaxation, 5 runs (spin-polarised): from 14 s (10 atoms, 252 k-points, 9 steps) to 27 s (20 atoms, 144 k-points, 7 steps) on 16 vCPUs, summing to 93 s.", "r²SCAN single point with band energies (10 atoms, 576 k-points, bands at 276 k-points, spin-polarised): 12 s on 16 vCPUs (AMD EPYC).", "r²SCAN single point with density of states (10 atoms, 128 k-points, 1,024-point k-mesh for the density of states, spin-polarised): 10 s on 16 vCPUs (Intel Xeon).", "r²SCAN+SOC single point with density of states (10 atoms, 128 k-points, 1,024-point k-mesh for the density of states): 14 s on 16 vCPUs (AMD EPYC).", "Together these used 73 vCPU-minutes."]}}